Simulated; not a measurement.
{"formula": "Na3Fe(PO4)2", "space_group": "C2/c", "property": "effective masses", "method": {"name": "r²SCAN+U without spin–orbit coupling or phonons, as the bare bands' conductivity masses, averaged over each edge's carriers at 300 K", "program": "The DFT code and BoltzTraP2 26.3.1"}, "notes": ["A carrier's mass is the harmonic mean over directions.", "The distance to the next band is the least at one k-point, among the states within 0.1 eV of the edge.", "The moments are held in their order, which a real crystal may have lost at 300 K. Another order, even of nearly the same energy, can halve or double a heavy mass.", "Values are capped at 50 mₑ. A heavier mass is only rough, and the interpolation's noise can make it far too light.", "These masses can depend strongly on the U, and with the same U two codes differed by a quarter in one of our tests. Real carriers in such a crystal may hop as small polarons, which are left out.", "The remaining notes are on the crystal's structure and ground state.", "In our tests on oxides, the gap in r²SCAN with a U missed measured ones by 0.5 eV on average, and was about as often too wide as too narrow.", "r²SCAN+U can choose the wrong magnetic order, or give one to a crystal that really has none."], "caution": "Some of these results are doubtful; see the notes after them.", "structure": {"cell": {"a": 9.087, "b": 5.032, "c": 13.806, "beta": 91.54}, "sites": [["Na", "4e", 0, 0.0514, 0.25], ["Na", "8f", 0.1694, 0.4554, 0.633], ["Fe", "4a", 0, 0, 0], ["P", "8f", 0.1692, 0.4782, 0.8865], ["O", "8f", 0.0759, 0.2185, 0.8839], ["O", "8f", 0.1105, 0.3298, 0.4634], ["O", "8f", 0.1669, 0.3851, 0.2888], ["O", "8f", 0.1698, 0.1029, 0.0858]], "relaxed_in": "r²SCAN+U (U = 2.5 eV on Fe)", "starting_structure": "a calculated one from the Materials Project"}, "values": {"electron_mass_mₑ": 45, "electron_masses_by_direction_mₑ": {"along b": 16, "along c": "over 50", "along a": "over 50"}, "electron_density_of_states_mass_mₑ": 25, "effective_density_of_conduction_states_at_300_K_per_cm3": 3.1e+21, "distance_to_the_next_conduction_band_of_its_spin_eV": 0.0, "hole_mass_mₑ": 12, "hole_masses_by_direction_mₑ": {"along b": 9.7, "at 16° from the normal to the ab plane": 11, "at 16° from a": 18}, "hole_density_of_states_mass_mₑ": 11, "effective_density_of_valence_states_at_300_K_per_cm3": 8.8e+20, "distance_to_the_next_valence_band_of_its_spin_eV": 0.0}, "ground_state": {"method": "r²SCAN+U", "program": "dft", "energy_above_hull_meV_per_atom": 0, "magnetic_order": "antiferromagnetic"}, "notes_on_the_results": {"notes": ["Electrons: 16.1 mₑ along b, 220 along c and 7700 along a, with a harmonic mean of 44.9. Their density-of-states mass, with all bands and valleys, is 24.7 mₑ. At the edge's own wavevector, the next band of its spin lies 0.02 eV higher. Among the states within 0.1 eV of the edge, that vertical distance falls to zero.", "The magnetic cell is twice as large as the crystal's primitive cell. That folds the bands, so the next band can be the same one, brought from another wavevector.", "The interpolation failed our checks on a uniform k-mesh of 96 points, so these masses are from one of 240, with any finer points near the band edges."], "on_the_method": {"known_error": "We have no test on magnets or on bands as narrow as its electrons' and holes', whose masses depend strongly on the functional and the U, and whose real carriers often hop as small polarons."}}, "run_times": {"this_property": ["r²SCAN+U single point with band energies, 20 runs (56 atoms, 60 k-points, spin-polarised): from 26 s (bands at 1 k-point) to 4.5 min (bands at 248 k-points) on 16 vCPUs (AMD EPYC), summing to 55 min.", "BoltzTraP2, band interpolation and Boltzmann transport (56 atoms, 40 bands, 185 irreducible k-points): 11 s on 4 vCPUs (AMD EPYC).", "BoltzTraP2, band interpolation and Boltzmann transport (56 atoms, 40 bands, 1,332 irreducible k-points): 82 s on 32 vCPUs (AMD EPYC).", "Together these used 15 vCPU-hours."]}}